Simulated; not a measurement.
{"formula": "AcOBr", "space_group": "P4/nmm", "property": "large polarons", "method": {"name": "r²SCAN, by Fröhlich's model and Feynman's solution of it, from the band masses, the Born charges and the vibrations at Γ", "program": "dft", "known_error": "In our tests on six simple semiconductors and halides, the electrons' coupling lay within 20% of the value that follows from measurements in five (listed by Devreese, arXiv:cond-mat/0004497) and was half of it in CuCl (whose measured phonon we took from memory), and holes, edges of d or f bands and compounds of Pb, Bi or Po weren't tested."}, "notes": ["Spin–orbit coupling is left out. Where an edge is made of the levels of Ac or Br, other than s levels, it can change that carrier's mass severalfold, and the other values change with the mass.", "Masses are in electron masses, at the polar phonons' energy from each band edge, and α is the Fröhlich coupling. The model leaves out short-range forces, which can trap a carrier whatever its α.", "The remaining notes are on the crystal's structure and ground state.", "The gap in r²SCAN is typically 20 to 30% too narrow, by our tests.", "With spin–orbit coupling a gap in r²SCAN is usually too narrow, so it needn't be nearer the real one than the gap without."], "values": {"electron_frohlich_coupling": 2.45, "electron_polaron_binding_meV": 92, "electron_polaron_mass_m_e": 0.83, "hole_frohlich_coupling": 3.73, "hole_polaron_binding_meV": 144, "hole_polaron_mass_m_e": 3.2, "mean_longitudinal_polar_phonon_meV": 37}, "structure": {"origin_choice": 2, "cell": {"a": 4.307, "c": 7.602}, "sites": [["Ac", "2c", 0.25, 0.25, 0.1642], ["O", "2a", 0.75, 0.25, 0], ["Br", "2c", 0.25, 0.25, 0.6363]], "relaxed_in": "r²SCAN", "starting_structure": "a measured one from the Crystallography Open Database"}, "ground_state": {"method": "r²SCAN", "program": "dft", "energy_above_hull_meV_per_atom": 0, "magnetic_order": "none"}, "notes_on_the_results": {"notes": ["ε∞ is 4.06 and ε₀ is 13.2, and 1/ε∞ − 1/ε₀, as a mean over directions, is 0.170. The longitudinal polar modes that screen most lie between 14 and 60 meV. One mean stands for them only roughly.", "Electrons, at Γ: the conductivity mass is 0.50, and α uses ⟨√m⟩² = 0.51. Summed over the polar modes, α is 2.45, and with a mean phonon of 36 meV the length √(ħ/2mω) is 14.3 Å. The polaron is bound by 92.3 meV, and its mass is 0.83.", "Holes, at Γ: the conductivity mass is 1.2, and α uses ⟨√m⟩² = 1.2, over 2 bands. Summed over the polar modes, α is 3.73, and with a mean phonon of 37 meV the length √(ħ/2mω) is 9.3 Å. The polaron is bound by 144 meV, and its mass is 3.2. The bands' mixing, which is left out, would make the polaron heavier. By direction and band, the masses run from about 0.33 to 4.5 or more, so one mass stands for them only roughly."]}, "run_times": {"this_property": ["r²SCAN DFPT Γ-point phonons, permittivity and Born charges with their ground state (6 atoms, 64 k-points, 64-point k-mesh for the field's response in a reduced basis, 384-point k-mesh for the sum of the electric susceptibility): 2.3 min on 4 vCPUs (AMD EPYC).", "r²SCAN single point with band energies (6 atoms, 64 k-points, bands at 49 k-points): 8 s on 4 vCPUs (AMD EPYC).", "Together these used 9.7 vCPU-minutes."]}}